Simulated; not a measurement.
{"formula": "Zr2N2S", "space_group": "P-3m1", "property": "surface energy and band edges", "of": {"face": "(0 1 -1 1)", "termination": "N, with Zr at 0.74 Å beneath it as cut"}, "method": {"name": "r²SCAN on a slab, with HSE06 for the band edges that are marked so", "program": "dft", "known_error": "In our tests on ten faces, ionisation energies were on average 0.4 eV off in HSE06 and 0.8 in r²SCAN, and up to 1.1 and 1.7 too low (MgO), and seven faces' affinities 0.3 and 0.4 eV off on average, and up to 0.9 and 1.2; the surface energy is untested."}, "notes": ["The cut breaks 7.7 Zr–N (2.14 Å) and 7.7 Zr–S (2.83 Å) bonds per nm², for the two new faces together.", "The slab is bare and stoichiometric. A learned potential (PET-OMat) chose its cut and starting positions, from which r²SCAN relaxed it, with its middle held. A reconstruction may have been missed.", "The remaining notes are on the crystal's structure and ground state.", "A real form can lie above another if it is made at high pressure or temperature. DFT can also misrank two forms, as r²SCAN puts rutile above anatase, and hcp Co above bcc."], "values": {"surface_energy_J_per_m2": 1.07, "ionisation_energy_eV": 5.11, "electron_affinity_eV": 4.22, "ionisation_energy_hse06_eV": 5.46, "electron_affinity_hse06_eV": 4.04, "gap_at_face_eV": 0.89, "tensile_surface_stress_averaged_over_directions_N_per_m": 2.7, "outer_atoms_move_out_from_slab_middle_A": {"N": -0.07}}, "structure": {"cell": {"a": 3.618, "c": 6.439}, "sites": [["Zr", "2d", "1/3", "2/3", 0.296], ["N", "2d", "1/3", "2/3", 0.6342], ["S", "1a", 0, 0, 0]], "relaxed_in": "r²SCAN", "starting_structure": "a measured one from the Crystallography Open Database", "slab": {"atoms": 40, "thickness_A": 22.5, "surface_cell": {"a": 3.62, "b": 7.39, "gamma": 104.2}}}, "ground_state": {"method": "r²SCAN", "program": "dft", "energy_above_hull_meV_per_atom": 11, "magnetic_order": "none"}, "notes_on_the_results": {"notes": ["The remaining notes are on the crystal's structure and ground state.", "The crystal lies 11 meV per atom above another structure of this formula, a measured one (COD 4124514) in space group P6_3/mmc.", "At its size, the gap in r²SCAN is typically 20 to 40% too narrow, by our tests, and can be under half the real one."]}, "run_times": {"this_property": ["The learned potential PET-OMat, first guess at the structure, which DFT may not use (5 atoms): 9 s on 4 vCPUs (AMD EPYC).", "The learned potential PET-OMat, screening and relaxations of candidate slabs, 3 runs (at most 128 atoms): from 23 s (1 face) to 2.4 min (13 faces) on 16 vCPUs (AMD EPYC), summing to 3.2 min.", "r²SCAN relaxation in a fixed cell, 2 runs (15 k-points, cell with vacuum): 20 s (20 atoms, 7 steps) and 81 s (30 atoms, 6 steps) on 4 vCPUs (Intel Xeon 6975P-C).", "r²SCAN relaxation in a fixed cell, 4 runs (cell with vacuum): from 13 s (30 atoms, 15 k-points, 4 steps) to 60 s (50 atoms, 9 k-points, 8 steps) on 16 vCPUs (Intel Xeon), summing to 2.4 min.", "r²SCAN single point, 7 runs: from 9 s (10 atoms, 72 k-points) to 55 s (30 atoms, 18 k-points, cell with vacuum) on 4 vCPUs, summing to 2.7 min.", "r²SCAN single point, 5 runs (cell with vacuum): from 14 s (30 atoms, 24 k-points) to 34 s (40 atoms, 18 k-points) on 16 vCPUs (Intel Xeon), summing to 1.7 min.", "r²SCAN single point with band energies, 3 runs (cell with vacuum): from 29 s (40 atoms, 18 k-points, bands at 32 k-points) to 73 s (70 atoms, 9 k-points, bands at 20 k-points) on 16 vCPUs (Intel Xeon), summing to 2.2 min.", "r²SCAN single point with band energies, 2 runs (5 atoms, bands at 1 k-point): 4 s (243 k-points) and 4 s (144 k-points) on 4 vCPUs (AMD EPYC).", "HSE06 single point (5 atoms, 243 k-points): 8 s on 16 vCPUs (AMD EPYC).", "HSE06 single point, 3 runs (cell with vacuum): from 22 s (20 atoms, 8 k-points) to 67 s (30 atoms, 8 k-points) on 16 vCPUs (Intel Xeon), summing to 2.5 min.", "Together these used 3.6 vCPU-hours.", "These runs were for 3 cuts of its faces together."]}}